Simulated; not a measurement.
{"material": "amorphous Zr₉₀Al₁₀ oxynitride with 35% N", "family": "amorphous high-κ oxides", "design": {"base": "Zr", "second": "Al", "second_percent": 10, "third": null, "third_percent": 0, "fourth": null, "fourth_percent": 0, "nitrogen": 35}, "nominal_atomic_percent": {"Al": 3.76, "N": 21.84, "O": 40.56, "Zr": 33.84}, "method": "One cell of this glass, which learned potentials quenched from the melt and DFT then relaxed. One cell's values scatter about the glass's. Springs kept the hot anions from pairing. So fast a quench leaves more disorder than a real glass has, and the composition may really crystallise or unmix. VASP then calculated the cells in r²SCAN+rVV10 at one k-point, without spin. A cell counts as relaxed if no force is over 0.15 eV/Å. A learned potential proposes how the ions follow a strain or a field, and directions in which it slides are pinned. That can leave one cell's modulus a fifth too high. The moduli are Voigt's averages, an upper bound. Neighbours are counted within 1.32 times the cation's usual distance to its three nearest anions, and their means are over the cations. The mean bond length averages each kind of bond's median. The formation energy is from the elements' crystals and molecules, whose runs had their own cutoff and k-meshes, with no correction. The electrons' responses are plain r²SCAN's. The spectrum is of independent electrons on a finer mesh, with the empty bands raised by HSE06's shift. Tauc's line is fitted where α is 30,000 to 200,000 per cm, and no gap is given where it ends well below the cells' lowest transitions. The index is at 633 nm, from ε∞ in a finite field, with that spectrum's dispersion.", "check_against_measurements": {"summary": "Against measurements on dense films and bulk glasses of oxides and oxynitrides, this method's mean error, and its root-mean-square error in a change, were: density 1% low and 5% (45 cases); Young's modulus 18% low and 21% (29 cases); index 1% high and 3% (34 cases); dielectric constant κ 3% low and 37% (76 cases); Tauc gap 13% low and 23% (31 cases, and 1 with no value). Over amorphous materials of all sorts, they were 1% high and 2% for 50 bond lengths, and 1% high and 13% for 53 coordination numbers. No formation energy or thermal conductivity was compared.", "properties": {"density": {"bar": "met", "least_change_taken_as_resolved": "12%"}, "Young's modulus": {"bar": "missed, with an error in a change of 21% (23% among films), against a bar of 11% and 64% for predicting no change", "least_change_taken_as_resolved": "26%"}, "refractive index": {"bar": "missed, with an error in a change of 4.1% among films, against a bar of 3.5% and 19% for predicting no change", "least_change_taken_as_resolved": "7%"}, "dielectric constant κ": {"bar": "missed, with an error in a change of 37% (45% among films), against a bar of 15% and 90% for predicting no change", "least_change_taken_as_resolved": "57%"}, "Tauc gap": {"bar": "missed, with an error in a change of 23%, against a bar of 9% and 39% for predicting no change", "least_change_taken_as_resolved": "26%"}, "mean bond length": {"bar": "missed, with an error in a change of 2.7% among films, against a bar of 2% and 22% for predicting no change", "least_change_taken_as_resolved": "4%"}, "mean coordination number": {"bar": "missed, with an error in a change of 13% (15% among films), against a bar of 10% and 69% for predicting no change", "least_change_taken_as_resolved": "17%"}}}, "known_limit": "In the comparison with measurements, five of nine films with much La or Zr had a calculated κ of 1.6 to 1.8 times the measured one, though two of LaLuO₃ had a third too little. So a rise in κ that comes from adding either may not be real.", "atoms_in_the_cell": {"Al": 3, "N": 21, "O": 39, "Zr": 33}, "density_g_per_cm3": 5.261, "youngs_modulus_gpa": 119.594, "mean_coordination": 5.806, "mean_bond_length_angstrom": 2.126, "formation_energy_ev_per_atom": -2.866, "static_dielectric_constant": 24.813, "refractive_index": 2.411, "tauc_gap_ev": 3.273, "bulk_modulus_gpa": 124.883, "shear_modulus_gpa": 44.611, "electronic_dielectric_constant": 5.459, "hse06_gap_between_levels_at_gamma_ev": 3.148, "failures": [], "structure_from_the_learned_potential": {"cubic_cell_side_angstrom": 10.797, "positions_angstrom": {"Al": [[4.637, 7.795, 7.658], [2.198, 8.449, 10.291], [7.471, 7.005, 8.889]], "N": [[10.659, 5.005, 8.727], [3.854, 6.17, 7.347], [9.048, 7.016, 1.531], [10.653, 2.575, 10.733], [5.5, 2.517, 3.147], [9.752, 9.01, 3.407], [8.983, 6.157, 4.855], [3.423, 3.235, 5.442], [0.218, 3.553, 2.67], [4.242, 9.078, 6.307], [6.768, 10.58, 4.194], [5.761, 5.487, 5.12], [10.621, 0.287, 1.35], [0.701, 6.255, 3.689], [3.264, 5.283, 2.917], [6.508, 7.939, 7.521], [3.912, 8.781, 9.132], [0.583, 3.887, 5.886], [6.275, 2.938, 5.762], [6.065, 5.155, 2.262], [4.882, 10.715, 0.967]], "O": [[2.742, 2.624, 2.385], [8.72, 3.635, 3.786], [4.157, 0.252, 3.524], [8.001, 2.578, 9.229], [3.289, 7.789, 0.803], [7.728, 9.962, 1.542], [5.448, 3.245, 8.314], [6.022, 7.878, 2.104], [9.206, 8.573, 6.388], [1.16, 9.97, 8.16], [3.144, 1.345, 8.356], [6.584, 7.869, 10.322], [1.109, 1.821, 4.585], [7.583, 1.908, 1.253], [8.657, 4.311, 1.104], [0.792, 5.561, 1.007], [1.95, 10.107, 2.788], [8.1, 5.771, 7.576], [5.458, 0.68, 6.827], [8.951, 3.07, 6.846], [7.085, 5.451, 9.987], [9.394, 1.18, 3.52], [0.559, 8.239, 0.45], [3.167, 4.342, 0.087], [2.919, 0.541, 5.909], [10.213, 0.497, 5.906], [9.783, 10.343, 9.651], [7.893, 0.129, 7.341], [1.155, 9.268, 5.098], [0.578, 6.653, 6.582], [1.568, 7.051, 9.353], [9.061, 7.607, 9.487], [2.425, 1.864, 0.017], [3.408, 7.862, 3.572], [6.423, 8.044, 4.69], [2.691, 3.828, 8.009], [5.272, 2.887, 0.208], [0.432, 1.735, 8.188], [2.238, 10.2, 10.742]], "Zr": [[7.198, 6.498, 0.998], [10.555, 7.751, 4.915], [4.421, 3.854, 1.87], [3.132, 10.222, 7.798], [4.738, 1.609, 5.008], [1.908, 5.782, 7.861], [1.779, 3.946, 4.044], [3.104, 9.587, 4.602], [9.536, 2.204, 1.765], [9.977, 3.108, 8.869], [3.031, 0.523, 1.613], [6.274, 0.674, 2.302], [0.154, 10.632, 3.64], [7.682, 8.955, 3.297], [7.168, 3.535, 10.739], [1.405, 3.561, 0.912], [9.899, 5.221, 6.638], [6.762, 3.914, 4.007], [4.956, 8.833, 0.188], [5.035, 6.628, 3.507], [0.723, 0.617, 10.08], [9.599, 9.387, 0.759], [10.5, 6.527, 10.293], [1.934, 2.222, 6.637], [9.784, 5.388, 2.832], [9.844, 10.109, 7.455], [7.255, 6.671, 5.95], [3.778, 2.891, 9.531], [2.059, 6.79, 2.258], [4.683, 4.375, 6.655], [9.95, 2.389, 5.092], [6.398, 9.739, 6.223], [6.996, 2.032, 7.409]]}}, "structure_relaxed_by_dft": {"cubic_cell_side_angstrom": 10.817, "positions_angstrom": {"Al": [[4.658, 7.786, 7.642], [2.171, 8.467, 10.257], [7.394, 6.954, 8.917]], "N": [[10.752, 4.954, 8.755], [3.897, 6.143, 7.324], [8.865, 7.304, 1.956], [10.621, 2.571, 10.775], [5.453, 2.524, 3.116], [9.749, 9.131, 3.69], [9.057, 6.164, 4.97], [3.423, 3.194, 5.431], [0.197, 3.579, 2.655], [4.287, 9.082, 6.305], [6.637, 10.606, 4.242], [5.788, 5.459, 5.067], [10.676, 0.264, 1.374], [0.677, 6.351, 3.691], [3.256, 5.286, 2.879], [6.529, 7.902, 7.518], [3.886, 8.762, 9.113], [0.596, 3.842, 5.856], [6.315, 2.913, 5.719], [6.087, 5.141, 2.167], [4.873, 10.745, 0.959]], "O": [[2.724, 2.648, 2.332], [8.743, 3.682, 3.717], [4.123, 0.291, 3.477], [7.958, 2.646, 9.248], [3.232, 7.782, 0.764], [7.798, 10.104, 1.605], [5.401, 3.211, 8.243], [6.003, 7.884, 2.056], [9.439, 8.587, 6.638], [1.186, 9.978, 8.268], [3.091, 1.316, 8.355], [6.52, 7.94, 10.297], [1.153, 1.823, 4.497], [7.6, 2.112, 1.369], [8.68, 4.72, 0.948], [0.718, 5.614, 1.055], [1.972, 10.022, 2.78], [8.157, 5.786, 7.634], [5.47, 0.668, 6.866], [8.994, 3.105, 6.839], [6.845, 5.462, 9.933], [9.429, 1.163, 3.552], [0.511, 8.248, 0.386], [3.115, 4.346, 0.01], [2.95, 0.526, 5.884], [10.394, 0.584, 5.925], [9.784, 10.317, 9.7], [7.95, 0.166, 7.293], [1.256, 9.275, 5.154], [0.646, 6.578, 6.598], [1.581, 7.046, 9.332], [8.876, 7.328, 9.924], [2.374, 1.863, 10.815], [3.475, 7.841, 3.581], [6.556, 8.022, 4.68], [2.684, 3.788, 7.969], [5.272, 2.912, 0.138], [0.368, 1.679, 8.232], [2.26, 10.196, 10.776]], "Zr": [[7.286, 6.593, 0.924], [10.633, 7.794, 5.045], [4.418, 3.861, 1.804], [3.16, 10.216, 7.783], [4.762, 1.559, 5.004], [1.972, 5.749, 7.866], [1.813, 3.909, 4.013], [3.172, 9.579, 4.575], [9.577, 2.152, 1.8], [9.958, 3.08, 8.919], [3.005, 0.512, 1.618], [6.269, 0.674, 2.316], [0.219, 10.665, 3.701], [7.763, 8.891, 3.248], [7.16, 3.656, 10.777], [1.371, 3.588, 0.89], [9.924, 5.194, 6.667], [6.764, 3.874, 3.936], [4.905, 8.838, 0.182], [5.082, 6.588, 3.445], [0.756, 0.601, 10.105], [9.624, 9.411, 0.749], [10.609, 6.436, 10.268], [1.912, 2.176, 6.606], [9.785, 5.49, 2.875], [9.93, 10.246, 7.506], [7.26, 6.626, 5.977], [3.758, 2.87, 9.509], [2.081, 6.862, 2.304], [4.687, 4.346, 6.613], [9.977, 2.428, 5.065], [6.43, 9.765, 6.211], [7.003, 2.043, 7.405]]}}, "run_times": ["melt and quench on the learned potential PET-MAD-S 1.6 (with VASP's single points, to correct its pressure), 6 runs (96 to 101 atoms): 4,256 to 7,794 s each on 4 vCPUs (AMD EPYC, Intel Xeon).", "r²SCAN+rVV10 relaxation in VASP, 6 runs (96 to 101 atoms): 398 to 1,040 s each on 16 vCPUs (AMD EPYC, Intel Xeon).", "r²SCAN response to a field in VASP, 4 runs (96 to 101 atoms): 1,545 to 2,764 s each on 16 vCPUs (AMD EPYC, Intel Xeon).", "r²SCAN+rVV10 force constants in VASP, 4 runs (96 to 101 atoms): 500 to 803 s each on 16 vCPUs (AMD EPYC, Intel Xeon).", "r²SCAN+rVV10 elastic constants in VASP, 6 runs (96 to 101 atoms): 612 to 1,096 s each on 16 vCPUs (AMD EPYC, Intel Xeon).", "HSE06 levels in VASP, 4 runs (96 to 101 atoms): 222 to 673 s each on 16 vCPUs (AMD EPYC, Intel Xeon).", "r²SCAN optical spectrum in VASP, 4 runs (96 to 101 atoms): 769 to 1,023 s each on 16 vCPUs (AMD EPYC)."]}